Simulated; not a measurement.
{"formula": "Sr2NbO3N", "space_group": "Cmcm", "property": "surface energy and band edges", "of": {"face": "(1 1 0)", "termination": "half a plane of O, with O at 0.34 Å beneath it as cut"}, "method": {"name": "r²SCAN on a slab, with HSE06 for the band edges that are marked so", "program": "dft", "known_error": "In our tests on ten faces, ionisation energies were on average 0.4 eV off in HSE06 and 0.8 in r²SCAN, and up to 1.1 and 1.7 too low (MgO), and seven faces' affinities 0.3 and 0.4 eV off on average, and up to 0.9 and 1.2; the surface energy is untested."}, "notes": ["The cut leaves half of one plane on each side, and a face that ends in a whole plane can have very different values.", "The cut breaks 25.4 Sr–O (2.45 to 2.65 Å) and 5.1 Nb–O (2.12 Å) bonds per nm², for the two new faces together.", "The slab is bare and stoichiometric. A learned potential (PET-OMat) chose its cut and starting positions, from which r²SCAN relaxed it, with its middle held. A reconstruction may have been missed."], "caution": "Some of these results are doubtful; see the notes after them.", "structure": {"cell": {"a": 12.493, "b": 5.794, "c": 5.724}, "sites": [["Sr", "8g", 0.144, 0.2265, 0.25], ["Nb", "4c", 0, 0.7305, 0.25], ["O", "4a", 0, 0, 0], ["O", "8g", 0.1609, 0.7747, 0.25], ["N", "4b", 0, 0.5, 0]], "relaxed_in": "r²SCAN", "starting_structure": "a calculated one from the Open Quantum Materials Database", "slab": {"atoms": 42, "thickness_A": 15.8, "surface_cell": {"a": 5.72, "b": 6.89, "gamma": 90.0}}}, "values": {"surface_energy_J_per_m2": 1.2, "ionisation_energy_eV": 4.23, "electron_affinity_eV": 3.27, "ionisation_energy_hse06_eV": 4.69, "electron_affinity_hse06_eV": 3.17, "gap_at_face_eV": 0.97, "tensile_surface_stress_averaged_over_directions_N_per_m": -0.9, "outer_atoms_move_out_from_slab_middle_A": {"O": -0.39}}, "ground_state": {"method": "r²SCAN", "program": "dft", "energy_above_hull_meV_per_atom": 0, "magnetic_order": "none"}, "notes_on_the_results": {"notes": ["Relaxing moves O atoms by up to 1.0 Å, so the values are of a face that has rearranged, and may no longer end as it was cut.", "The remaining notes are on the crystal's structure and ground state.", "At its size, the gap in r²SCAN is typically 20 to 40% too narrow, by our tests, and can be under half the real one."]}, "run_times": {"this_property": ["The learned potential PET-OMat, first guess at the structure, which DFT may not use (14 atoms): 9 s on 4 vCPUs (AMD EPYC).", "The learned potential PET-OMat, screening and relaxations of candidate slabs, 3 runs (at most 128 atoms): from 75 s (1 face) to 7.3 min (13 faces) on 16 vCPUs (AMD EPYC), summing to 10 min.", "r²SCAN relaxation in a fixed cell, 6 runs (cell with vacuum): from 16 s (28 atoms, 16 k-points, 5 steps) to 84 s (84 atoms, 8 k-points, 10 steps) on 16 vCPUs (AMD EPYC), summing to 4.2 min.", "r²SCAN single point, 5 runs: from 17 s (14 atoms, 150 k-points) to 25 s (28 atoms, 9 k-points, cell with vacuum) on 4 vCPUs (AMD EPYC), summing to 1.7 min.", "r²SCAN single point, 7 runs: from 12 s (28 atoms, 90 k-points) to 51 s (84 atoms, 15 k-points, cell with vacuum) on 16 vCPUs (AMD EPYC), summing to 2.9 min.", "r²SCAN single point with band energies, 3 runs (cell with vacuum): from 34 s (42 atoms, 25 k-points, bands at 28 k-points) to 79 s (84 atoms, 15 k-points, bands at 18 k-points) on 16 vCPUs (AMD EPYC), summing to 3.0 min.", "r²SCAN single point with band energies (14 atoms, 90 k-points, bands at 1 k-point): 11 s on 4 vCPUs (AMD EPYC).", "HSE06 single point with band energies (14 atoms, 90 k-points, bands at 1 k-point): 29 s on 16 vCPUs (AMD EPYC).", "HSE06 single point, 3 runs (cell with vacuum): from 21 s (28 atoms, 9 k-points) to 1.7 min (56 atoms, 6 k-points) on 16 vCPUs (AMD EPYC), summing to 2.7 min.", "Together these used 6.4 vCPU-hours.", "These runs were for 3 cuts of its faces together."]}}